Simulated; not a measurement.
{"title": "On bare monoclinic ZrO₂(-111), NbCl₅ hands one Cl to one Zr atom, while the rest of it bonds to an O atom", "sort": "barrier of a ligand's transfer to an oxide", "process": "A model of a step in thermal atomic layer etching. Materials and reagents are varied systematically, so this pair needn't be a known or workable etch.", "equation": "O* + NbCl₅ → O–NbCl₄* + Cl*", "notation": "A star marks what is bound to the surface. Each gas is the one written molecule, though some would condense or form dimers, as those of Al and Ga do strongly.", "surface": "bare monoclinic ZrO₂(-111). The reacting atom is one of the top Zr atoms, chosen for its low coordination. It starts with 6 O as neighbours. Only paths that hand the ligand to that atom were searched.", "series": [{"series": "On oxides, NbCl₅ hands one Cl to a metal atom, while the rest of it bonds to an O atom", "what_changes": "the surface", "here": "bare monoclinic ZrO₂(-111)"}, {"series": "On bare monoclinic ZrO₂(-111), a reagent hands one Cl to one Zr atom, while the rest of it bonds to an O atom", "what_changes": "the reagent", "here": "NbCl₅"}], "method": {"slab": "The slab was cut from the bulk crystal, with 3 trilayers, of which the lowest is held. Its back is bare and relaxed. For this record DFT relaxed all but the 36 held atoms of the slab's 108 (Zr₃₆O₇₂), in a periodic cell of 11.97 by 12.18 Å at 114° (1.33 nm²) that is 25 Å high.", "dft": "Plane-wave PAW DFT, with a cutoff of 540 eV (around which the plane waves fade out), the Γ point alone, Gaussian smearing of 0.02 eV and a dipole correction. Each gas is one molecule in a box, at the same cutoff. Structures were converged on r²SCAN+rVV10's own forces, to 0.03 eV/Å unless a doubt says otherwise, by our optimiser, in which a learned potential only chooses the next point. Each energy is then a single point with a search for lower electronic states, magnetic ones included. The values in HSE06-D3(BJ), rev-vdW-DF2, RPBE and ωB97M-V are such single points on r²SCAN+rVV10's structures, and not those methods' own minima or saddles. RPBE has no dispersion term, so can put a state that dispersion binds, as it does a large adsorbed molecule, far too high.", "search": "Paths were searched with the potential PET-MAD (PET-MAD-S 1.6, learned from r²SCAN without spin), with D3(BJ) added. From 40 choices of reacting atoms it relaxed 224 poses with the bonds half made, tried to climb from 33 of them to saddles, and drove the bonds from 20 other starts, and found 13 paths, repeats included. The choices were of these sorts: Nb goes to a bridging O of the same Zr atom; Nb goes to a bridging O that isn't bonded to that Zr atom. 2 of the lowest paths were then tried in DFT. The record gives one that runs downhill from the gas if there is one, and otherwise the lowest, preferring those without side reactions. Each saddle has a negative curvature in DFT, and was followed down on both sides. A lower path, or another reaction altogether, may exist. Any barrier between the gas and the path's start wasn't searched for in DFT.", "zero_point_terms": "They are harmonic, from the vibrations of 14 atoms at and around the reacting bonds, with all the others held.", "warnings": "The optimiser's points go through the program's interface for dynamics, which can warn of a trajectory's energy whenever the search jumps to an unrelated structure. A real change of electronic state at a given structure shows against its single point, and is then listed as a doubt."}, "known_errors": ["This sort of step hasn't been checked against measurements on surfaces.", "A search with twice the effort and another seed led DFT to a highest saddle or a product over 0.1 eV lower in 8 of 28 repeated cases (by up to 1.19 eV), and to another sort of outcome in 3. On bare oxides alone, it found a lower one in 4 of 7. A finer k-mesh changed 14 cases' energies by 0.003 eV on average (0.4% of their mean size), and by at most 0.01.", "Molecules and crystals passed our check of the changes between like cases, against measured or tabulated enthalpies, which include the vibrations that these energies lack. r²SCAN+rVV10's mean errors, with their shares of the enthalpies' mean size, were 0.17 eV (5%) for 19 sublimations of halides, 0.10 eV (9%) for 13 gaseous dimers and adducts, 0.31 eV (33%) for 9 gas reactions that each exchange two to four F for Cl (half of it from InF₃ alone) and 0.33 eV (35%) for 4 reactions that form gaseous acetylacetonates. In the first two groups its values mostly lie above the enthalpies. On r²SCAN+rVV10's structures the four shares were 4, 8, 50 and 52% in HSE06-D3(BJ); 11, 10, 39 and 46% in rev-vdW-DF2; 43, 42, 41 and 53% in RPBE; 4, 5, 35 and 24% in ωB97M-V.", "Energies are electronic ones, extrapolated to no smearing, with no zero-point, thermal or entropy terms and no spin–orbit coupling. They hold for this slab and coverage, and the slab's size wasn't varied for this case.", "Products in which the halogen has also taken the site of one of the surface's O weren't sought, so the series leave out the few that turned up. "], "reacting_bonds": {"site_and_mechanism": "Nb goes to a bridging O of the same Zr atom", "bonds_to_form": ["Cl114–Zr99", "Nb109–O106"], "bonds_to_break": ["Nb109–Cl114"], "bonds_free_to_break_or_stay": ["O106–Zr99"]}, "outcome": "One saddle was found on the path.", "values": [{"quantity": "barrier", "definition": "The energy of the saddle less that of the adsorbed complex. The path itself starts 0.10 eV above the latter, and no barrier between those two was calculated.", "eV": {"r²SCAN+rVV10": 0.39, "HSE06-D3(BJ)": 0.33, "rev-vdW-DF2": 0.38, "RPBE": 0.26, "ωB97M-V": 0.39}, "agreement": "The slab's 4 methods with dispersion span 0.06 eV, or 15% of r²SCAN+rVV10's value.", "zero_point_term_to_add_eV": {"r²SCAN+rVV10": 0.0}}, {"quantity": "saddle's energy from the gas", "definition": "The energy of the saddle less that of the reactants apart. It's negative where the saddle lies below the gas's level.", "eV": {"r²SCAN+rVV10": -2.97, "HSE06-D3(BJ)": -3.38, "rev-vdW-DF2": -2.49, "RPBE": -0.83, "ωB97M-V": -3.25}, "agreement": "The slab's 4 methods with dispersion agree on the sign, and span 0.89 eV, or 30% of r²SCAN+rVV10's value. RPBE, without dispersion, has the same sign as r²SCAN+rVV10.", "zero_point_term_to_add_eV": {"r²SCAN+rVV10": 0.03}}, {"quantity": "reverse barrier", "definition": "The energy of the saddle less that of the path's end.", "eV": {"r²SCAN+rVV10": 0.67, "HSE06-D3(BJ)": 0.74, "rev-vdW-DF2": 0.57, "RPBE": 0.29, "ωB97M-V": 0.75}, "agreement": "The slab's 4 methods with dispersion span 0.18 eV, or 27% of r²SCAN+rVV10's value.", "zero_point_term_to_add_eV": {"r²SCAN+rVV10": -0.01}}, {"quantity": "adsorption energy", "definition": "The energy of the adsorbed complex less that of the reactants apart. It's negative where the gas binds. That state is a chemically bound adduct, with Nb109–O106 formed. Only places near the reacting sites were searched.", "eV": {"r²SCAN+rVV10": -3.36, "HSE06-D3(BJ)": -3.7, "rev-vdW-DF2": -2.87, "RPBE": -1.09, "ωB97M-V": -3.63}, "agreement": "The slab's 4 methods with dispersion agree on the sign, and span 0.83 eV, or 25% of r²SCAN+rVV10's value. RPBE, without dispersion, has the same sign as r²SCAN+rVV10.", "zero_point_term_to_add_eV": {"r²SCAN+rVV10": 0.03}}, {"quantity": "reaction energy", "definition": "The energy of the path's end less that of the reactants apart. It's negative where the step releases energy. The product is the minimum in which this path ends, and may not be the lowest.", "eV": {"r²SCAN+rVV10": -3.64, "HSE06-D3(BJ)": -4.12, "rev-vdW-DF2": -3.07, "RPBE": -1.12, "ωB97M-V": -4.0}, "agreement": "The slab's 4 methods with dispersion agree on the sign, and span 1.05 eV, or 29% of r²SCAN+rVV10's value. RPBE, without dispersion, has the same sign as r²SCAN+rVV10.", "zero_point_term_to_add_eV": {"r²SCAN+rVV10": 0.04}}, {"quantity": "reaction energy to the lowest product found", "definition": "The same equation's energy, to the lowest product of a separate search over sites and conformers, which a learned potential proposed and DFT relaxed. No path to that product was calculated. This case's series take this value. Its route or site: Nb goes to a bridging O of the same Zr atom. In it Zr99 is bonded to O106, O75, O96, O102, O78, O105 and Cl110; O105 is bonded to Nb109, Zr84, Zr93 and Zr99; Nb109 is bonded to O108, O105, Cl113, Cl112, Cl111 and Cl110; Cl114 is bonded to Zr88 and Zr98. In that product the ligand is mainly on another metal atom than the reacting one.", "eV": {"r²SCAN+rVV10": -3.9, "HSE06-D3(BJ)": -4.3, "rev-vdW-DF2": -3.3, "RPBE": -1.18, "ωB97M-V": -4.29}, "agreement": "The slab's 4 methods with dispersion agree on the sign, and span 1.00 eV, or 26% of r²SCAN+rVV10's value. RPBE, without dispersion, has the same sign as r²SCAN+rVV10."}], "rate_constants": {"about": "log₁₀ of rates in s⁻¹ over one saddle at one site, by harmonic transition-state theory. Each takes its method's energies, and r²SCAN+rVV10's quantum vibrations of the atoms that the zero-point terms cover, with those under 50 cm⁻¹ raised to that. The spread is that of the methods with dispersion. It isn't the whole error, since tunnelling, other paths, anharmonic motion and the other atoms' entropy are left out. None is given where a barrier is too low for the theory, or from a molecule that the method binds by under 3kT. They haven't been checked against measurements, and aren't rates of growth or etching.", "tables": [{"of": "From the adsorbed complex over the saddle. The molecule can desorb instead, so this doesn't rank gases by how readily they react.", "rates": [{"celsius": 150, "log10_per_second": {"r²SCAN+rVV10": 7.6, "HSE06-D3(BJ)": 8.4, "rev-vdW-DF2": 7.8, "RPBE": 9.3, "ωB97M-V": 7.7}, "spread_in_decades": 0.8}, {"celsius": 250, "log10_per_second": {"r²SCAN+rVV10": 8.5, "HSE06-D3(BJ)": 9.2, "rev-vdW-DF2": 8.7, "RPBE": 9.9, "ωB97M-V": 8.6}, "spread_in_decades": 0.7}, {"celsius": 350, "log10_per_second": {"r²SCAN+rVV10": 9.2, "HSE06-D3(BJ)": 9.7, "rev-vdW-DF2": 9.3, "RPBE": 10.3, "ωB97M-V": 9.2}, "spread_in_decades": 0.5}]}, {"of": "Backwards from the path's end over the saddle.", "rates": [{"celsius": 150, "log10_per_second": {"r²SCAN+rVV10": 4.7, "HSE06-D3(BJ)": 4.0, "rev-vdW-DF2": 5.9, "RPBE": 9.4, "ωB97M-V": 3.8}, "spread_in_decades": 2.1}, {"celsius": 250, "log10_per_second": {"r²SCAN+rVV10": 6.3, "HSE06-D3(BJ)": 5.6, "rev-vdW-DF2": 7.2, "RPBE": 10.0, "ωB97M-V": 5.5}, "spread_in_decades": 1.7}, {"celsius": 350, "log10_per_second": {"r²SCAN+rVV10": 7.3, "HSE06-D3(BJ)": 6.8, "rev-vdW-DF2": 8.1, "RPBE": 10.5, "ωB97M-V": 6.7}, "spread_in_decades": 1.4}]}]}, "notes": ["The bond Nb109–O106 is already made at the path's start, so the reagent is chemically bound there, and any barrier to that bond's forming is unknown."], "states": {"about": "All of these are r²SCAN+rVV10's, unless a key names another method. An atom's number is its place in the cell, and a bonded neighbour is any atom within about 1.3 times the sum of the covalent radii, which at a saddle can be a mere contact. Energies count from the surface before the step, with any arriving gas far away. An imaginary wavenumber is from DFT's curvature along a direction that the optimiser's model gave, so its size is a lower limit. A slab's gap and edges are those of the whole thin slab at its k-points, surface states and underside included, so they aren't the material's own. Where a molecule has no bound empty level, its LUMO is a state of its box. The dipole is the whole cell's, and is positive where its positive end is on top.", "in_order": [{"state": "the surface before the step", "is": "a minimum", "lengths_Å": {"O106–Zr99": 1.98}, "bonded_neighbours_Å": {"Zr99": "O106 1.98, O75 2.00, O96 2.13, O78 2.26, O105 2.27, O102 2.28", "O106": "Zr82 1.98, Zr99 1.98"}, "bader_charges_e": {"Zr99": 2.65, "O106": -1.21}, "gap_eV": {"r²SCAN+rVV10": 4.17, "HSE06-D3(BJ)": 5.26}, "band_edges_from_the_vacuum_eV": {"r²SCAN+rVV10": {"highest_filled": -6.88, "lowest_empty": -2.71}, "HSE06-D3(BJ)": {"highest_filled": -7.57, "lowest_empty": -2.31}}, "dipole_e_Å": 0.0}, {"state": "the arriving gas", "is": "a molecule of NbCl₅", "lengths_Å": {"Nb109–Cl114": 2.27}, "bonded_neighbours_Å": {"Nb109": "Cl113 2.27, Cl112 2.27, Cl114 2.27, Cl111 2.32, Cl110 2.32", "Cl114": "Nb109 2.27"}, "bader_charges_e": {"Nb109": 2.41, "Cl114": -0.47}, "homo_lumo_gap_eV": {"r²SCAN+rVV10": 3.18, "HSE06-D3(BJ)": 4.05}}, {"state": "the adsorbed complex", "is": "a minimum off the path, the lowest that was found with the gas whole, which may lie at another site", "energy_eV": -3.36, "lengths_Å": {"Nb109–Cl114": 2.33, "Nb109–O106": 1.86, "Cl113–Zr92": 2.72}, "bonded_neighbours_Å": {"Zr92": "O71 2.08, O104 2.10, O85 2.11, O95 2.19, O102 2.23, O80 2.25, Cl113 2.72", "O106": "Nb109 1.86, Zr82 2.17, Zr99 2.30", "Nb109": "O106 1.86, Cl112 2.31, Cl114 2.33, Cl113 2.47, Cl111 2.48, Cl110 2.49", "Cl113": "Nb109 2.47, Zr92 2.72", "Cl114": "Nb109 2.33"}, "bader_charges_e": {"Zr92": 2.67, "O106": -1.18, "Nb109": 2.55, "Cl113": -0.61, "Cl114": -0.51, "sum over the atoms from the gas": -0.33}, "gap_eV": {"r²SCAN+rVV10": 2.36, "HSE06-D3(BJ)": 3.34}, "dipole_e_Å": -0.56, "other_bonds_since_the_reactants": "Zr90–Cl111, Zr92–Cl113 and Zr99–Cl110 formed"}, {"state": "the path's start", "is": "a minimum", "energy_eV": -3.26, "lengths_Å": {"Cl114–Zr99": 2.65, "Nb109–O106": 1.86, "Nb109–Cl114": 2.55, "O106–Zr99": 2.37}, "other_bonds_since_the_reactants": "Zr88–Cl111 formed"}, {"state": "the saddle", "is": "a saddle", "energy_eV": -2.97, "lengths_Å": {"Cl114–Zr99": 2.47, "Nb109–O106": 1.81, "Nb109–Cl114": 3.36, "O106–Zr99": 2.49}, "angles_deg": {"Nb109–Cl114–Zr99": 85, "O106–Zr99–Cl114": 72, "Cl114–Nb109–O106": 61, "Zr99–O106–Nb109": 137}, "imaginary_wavenumber_per_cm": 74, "bonded_neighbours_Å": {"Zr99": "O96 2.05, O78 2.13, O75 2.13, O105 2.19, O102 2.31, O106 2.49, Cl114 2.47", "O106": "Nb109 1.81, Zr82 2.22, Zr99 2.49", "Nb109": "O106 1.81, Cl113 2.28, Cl110 2.32, Cl112 2.35, Cl111 2.50", "Cl114": "Zr99 2.47"}, "bader_charges_e": {"Zr99": 2.65, "O106": -1.13, "Nb109": 2.53, "Cl114": -0.68, "sum over the atoms from the gas": -0.33}, "gap_eV": {"r²SCAN+rVV10": 2.04, "HSE06-D3(BJ)": 2.95}, "dipole_e_Å": -0.47, "other_bonds_since_the_reactants": "Zr88–Cl111 and Zr91–Cl112 formed"}, {"state": "the path's end", "is": "a minimum", "energy_eV": -3.64, "lengths_Å": {"Cl114–Zr99": 2.42, "Nb109–O106": 1.82, "Nb109–Cl114": 4.16, "O106–Zr99": 2.59}, "bonded_neighbours_Å": {"Zr99": "O96 2.06, O78 2.13, O75 2.16, O105 2.17, O102 2.32, O106 2.59, Cl114 2.42", "O106": "Nb109 1.82, Zr82 2.18, Zr99 2.59", "Nb109": "O106 1.82, O103 2.00, Cl113 2.28, Cl112 2.48, Cl111 2.48, Cl110 2.56", "Cl114": "Zr99 2.42"}, "bader_charges_e": {"Zr99": 2.64, "O106": -1.1, "Nb109": 2.58, "Cl114": -0.65, "sum over the atoms from the gas": -0.46}, "gap_eV": {"r²SCAN+rVV10": 2.38, "HSE06-D3(BJ)": 3.27}, "dipole_e_Å": -0.72, "other_bonds_since_the_reactants": "Zr88–Cl111, Zr91–Cl112, Zr97–Cl110 and O103–Nb109 formed"}]}, "structures": {"about": "Positions in Å of the reacting groups and the atoms that hold them, with the vacuum along +z. The minima and saddles are r²SCAN+rVV10's. The slab is periodic in its plane, so two bonded atoms may be printed a cell apart.", "the path's start": "O75 -0.28 2.61 12.41; O78 -3.03 3.63 12.68; Zr82 1.54 1.73 13.20; Zr88 2.02 5.75 13.47; Zr91 4.52 3.29 13.69; O96 0.00 5.14 13.56; Zr97 4.48 -0.20 13.92; Zr99 -1.30 3.61 13.92; O102 -2.39 1.62 14.25; O103 3.32 1.65 14.24; O105 -2.37 5.48 14.32; O106 0.72 2.86 14.90; Nb109 1.16 3.18 16.67; Cl110 1.09 0.94 17.22; Cl111 1.51 5.66 16.09; Cl112 3.52 3.24 16.72; Cl113 0.82 3.90 18.86; Cl114 -1.34 3.66 16.56", "the saddle": "O75 -0.26 2.62 12.44; O78 -3.04 3.63 12.70; Zr82 1.54 1.72 13.18; Zr88 2.02 5.74 13.46; Zr91 4.53 3.30 13.68; O96 0.02 5.13 13.65; Zr97 4.48 -0.20 13.94; Zr99 -1.34 3.62 13.98; O102 -2.39 1.58 14.18; O103 3.30 1.68 14.27; O105 -2.37 5.52 14.29; O106 0.79 2.79 14.98; Nb109 1.66 2.98 16.55; Cl110 1.79 0.70 16.98; Cl111 1.68 5.45 16.15; Cl112 4.00 3.25 16.66; Cl113 0.88 3.44 18.64; Cl114 -1.65 3.52 16.43", "the path's end": "O75 -0.28 2.62 12.42; O78 -3.05 3.61 12.71; Zr82 1.46 1.73 13.12; Zr88 2.02 5.72 13.45; Zr91 4.59 3.38 13.66; O96 0.04 5.09 13.70; Zr97 4.51 -0.27 14.05; Zr99 -1.36 3.61 14.02; O102 -2.41 1.54 14.15; O103 3.18 1.91 14.42; O105 -2.37 5.51 14.27; O106 0.77 2.52 15.03; Nb109 2.24 2.50 16.09; Cl110 2.66 -0.01 16.26; Cl111 1.89 4.96 16.14; Cl112 4.58 3.24 16.46; Cl113 1.52 2.24 18.23; Cl114 -1.78 3.49 16.40"}, "run_times": ["search for a molecule's low forms with the learned potential OrbMol-v2 (6 atoms): 24 s on 8 vCPUs (AMD EPYC).", "search for the step's paths with the learned potential PET-MAD and D3(BJ) (114 atoms): 3,303 s on 16 vCPUs (Intel Xeon).", "r²SCAN+rVV10 relaxation, with the learned potential PET-MAD choosing the steps, 8 runs (108 to 114 atoms): 33 to 506 s each on 16 vCPUs (AMD EPYC, Intel Xeon).", "r²SCAN+rVV10 single point, with a search for lower electronic states, 11 runs (108 to 114 atoms): 59 to 196 s each on 16 vCPUs (AMD EPYC, Intel Xeon).", "r²SCAN+rVV10 relaxation of a molecule in the DFT code, with the learned potential PET-MAD choosing the steps (6 atoms): 31 s on 8 vCPUs (AMD EPYC).", "r²SCAN+rVV10 single point of a molecule in the DFT code, with a search for lower electronic states (6 atoms): 42 s on 8 vCPUs (AMD EPYC).", "r²SCAN+rVV10 search for saddles and their ends in the DFT code, with the learned potential PET-MAD choosing the steps (114 atoms): 476 s on 16 vCPUs (Intel Xeon).", "search for the lowest product with the learned potential PET-MAD and D3(BJ) (114 atoms): 606 s on 16 vCPUs (AMD EPYC).", "rev-vdW-DF2 single point, with a search for lower electronic states, 2 runs (108 to 114 atoms): 33 to 81 s each on 16 vCPUs (AMD EPYC, Intel Xeon).", "RPBE single point, with a search for lower electronic states, 2 runs (108 to 114 atoms): 26 to 43 s each on 16 vCPUs (AMD EPYC, Intel Xeon).", "HSE06-D3(BJ) single point, with a search for lower electronic states (114 atoms): 399 s on 16 vCPUs (AMD EPYC).", "ωB97M-V single point, with a search for lower electronic states (114 atoms): 3,772 s on 16 vCPUs (Intel Xeon).", "rev-vdW-DF2 single point of a molecule in the DFT code, with a search for lower electronic states (6 atoms): 33 s on 8 vCPUs (AMD EPYC).", "RPBE single point of a molecule in the DFT code, with a search for lower electronic states (6 atoms): 17 s on 8 vCPUs (Intel Xeon).", "HSE06-D3(BJ) single point of a molecule in the DFT code, with a search for lower electronic states (6 atoms): 39 s on 8 vCPUs (AMD EPYC).", "ωB97M-V single point of a molecule in the DFT code, with a search for lower electronic states (6 atoms): 59 s on 8 vCPUs (AMD EPYC).", "HSE06-D3(BJ) single point, with a search for lower electronic states (108 atoms): 19 s on one H200.", "ωB97M-V single point, with a search for lower electronic states (108 atoms): 31 s on one H200.", "rev-vdW-DF2 single points on 3 structures in the DFT code, with a search for lower electronic states (114 atoms): 144 s on 16 vCPUs (AMD EPYC 9R45).", "RPBE single points on 3 structures in the DFT code, with a search for lower electronic states (114 atoms): 110 s on 16 vCPUs (Intel Xeon).", "HSE06-D3(BJ) single points on 3 structures in the DFT code, with a search for lower electronic states (114 atoms): 1,056 s on 16 vCPUs (AMD EPYC).", "ωB97M-V single points on 3 structures in the DFT code, with a search for lower electronic states (114 atoms): 3,598 s on 16 vCPUs (AMD EPYC 9R45).", "r²SCAN+rVV10 force constants by finite differences in the DFT code, 4 runs (108 to 114 atoms): 280 to 1,785 s each on 16 vCPUs (AMD EPYC, Intel Xeon, Intel Xeon 6975P-C).", "r²SCAN+rVV10 force constants by finite differences in the DFT code (6 atoms): 117 s on 8 vCPUs (AMD EPYC)."]}